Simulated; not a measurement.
{"formula": "CrNi12Zn3", "space_group": "P4/mmm", "property": "magnetocrystalline anisotropy and orbital moments", "method": {"name": "r²SCAN with spin–orbit coupling, in the projected form, by second variation, summed by tetrahedra", "program": "dft", "known_error": "On 20 ferromagnetic metals in our tests, given their measured structures and orders, it had the measured easy direction for 16 and the anisotropy constant within a factor of two for 10, but another order can reverse its sign. r²SCAN has no unique form for spins that can tilt. On 60 random magnets with small cells, in the DFT code but with smearing, older PAW data and coarser k-meshes, the spin–orbit part in its multicollinear form, which we trust less, differed from the projected form's by a median of 21%, and had the other sign for 6. In the projected form, second variation came within 10% of self-consistent runs for 56 of the 58 of those that had both."}, "notes": ["The anisotropy is for 0 K, and includes the dipolar energy. We haven't tested the orbital moments against measurements.", "The remaining notes are on the crystal's structure and ground state.", "r²SCAN puts the magnetic metals Cr, Fe and Co too low in energy beside many of their compounds, so one that has been made can seem unstable, most of all where that element is among its competing phases.", "r²SCAN can give a metal moments that are too large, or that the real one lacks, and can choose the wrong order."], "caution": "Some of these results are doubtful; see the notes after them.", "values": {"anisotropy_constant_MJ_per_m3": -0.19, "anisotropy_energy_meV_per_magnetic_atom": -0.027, "easy_plane_at_right_angles_to": "c", "direction_is_clear_of_the_k_point_error": true, "spin_magnetisation_T": 0.16, "orbital_moments_μB": {"spins along c": {"Cr": 0.01, "Ni1": 0.031, "Ni2": 0.038, "Ni3": 0.039, "Ni4": 0.031, "Ni5": 0.033}, "spins along a": {"Cr": 0.002, "Ni1": 0.025, "Ni2": 0.028, "Ni3": 0.036, "Ni4": 0.029, "Ni5": 0.038}}}, "structure": {"cell": {"a": 3.524, "c": 14.147}, "sites": [["Cr", "1a", 0, 0, 0], ["Ni", "1c", 0.5, 0.5, 0], ["Ni", "1d", 0.5, 0.5, 0.5], ["Ni", "2h", 0.5, 0.5, 0.2491], ["Ni", "4i", 0, 0.5, 0.1234], ["Ni", "4i", 0, 0.5, 0.3744], ["Zn", "1b", 0, 0, 0.5], ["Zn", "2g", 0, 0, 0.2503]], "relaxed_in": "r²SCAN", "starting_structure": "a calculated one from the Alexandria database"}, "ground_state": {"method": "r²SCAN", "program": "dft", "energy_above_hull_meV_per_atom": 11, "magnetic_order": "ferrimagnetic"}, "notes_on_the_results": {"notes": ["In the calculated order, spins are parallel out to 3.55 Å, and opposed in all of the Cr–Ni3 pairs at 4.32 Å and in none of the Ni3–Ni5 pairs at 4.32 Å. That leaves out the Ni atoms with smaller moments. An element's sites are numbered as they come in the structure. The real crystal's pattern can be another.", "Spin–orbit coupling is added to the collinear state by second variation. In r²SCAN the spin moments within atomic spheres are Cr −2.33, Ni1 0.22, Ni2 0.51, Ni3 0.53, Ni4 0.39, Ni5 0.55 μB. The magnetic atoms are taken to be those of Cr, Ni2, Ni3 and Ni5.", "The spins lie in the plane at right angles to c. Along c they cost 0.0265 meV per magnetic atom more, so K = −0.193 MJ/m³, to within about 0.063 from the k-points and how they are summed.", "In meV per magnetic atom, the energy along a less that along c is made of −0.0020 from spin–orbit coupling in second variation with smearing, −0.0172 from removing the smearing and −0.0073 from the dipolar fields between the atoms (without a sample's shape). Half the change in each element's spin–orbit energy is Cr −0.0084, Ni +0.0060, Zn −0.0003. That splits what two elements cause together equally between them, and would add up to the first part if second order were exact. The shares leave out what removing the smearing adds, so they are at best a rough guide to which element causes the anisotropy.", "Orbital moments are means over a site's atoms, projected on orthogonalised (Löwdin) atomic orbitals, in second variation, and positive where parallel to the atom's spin.", "The anisotropy field 2|K|/M would be 2.95 T, but no field, magnetic hardness or energy product is given as a value where μ₀M is under 0.2 T.", "The elements' parts nearly cancel, so second variation may be far off a self-consistent result.", "The dipolar part is summed over the spin density of the run without spin–orbit coupling. It leaves out each atom's field on itself, taking an atom to be all the points that lie nearest to it.", "In its projected form, r²SCAN sees the spin density only along the direction that is being tested, so a tilt of the spins away from that direction has no exchange field.", "The finest k-mesh has 9,801 points. The directions' energies are summed on it by tetrahedra, which have no smearing but converge more slowly with the k-mesh. The density, the spin and orbital moments and the elements' shares have a Gaussian smearing of 0.1 eV. The PAW data and the cutoff, of 528 eV, are the defaults of the DFT code."]}, "run_times": {"this_property": ["r²SCAN single point (16 atoms, 363 k-points, spin-polarised): 16 s on 8 vCPUs (Intel Xeon).", "NumPy and SciPy, dipolar sum over the spin density: 4 s on 8 vCPUs (Intel Xeon).", "r²SCAN single point with force-theorem magnetic anisotropy, continued from the converged state, 2 runs (16 atoms, 363 k-points, spin-polarised): 3.2 min (2,904-point k-mesh for the non-self-consistent bands) and 6.4 min (9,801-point k-mesh for the non-self-consistent bands) on 8 vCPUs (Intel Xeon).", "Together these used 79 vCPU-minutes."]}}